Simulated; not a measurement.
{"formula": "PbIn2SnCl6", "space_group": "R3", "property": "orbital make-up of the electronic states", "method": {"name": "r²SCAN+rVV10, with Löwdin's projections of the states", "program": "our DFT code", "known_error": "In our tests on 61 crystals, our DFT code and VASP agreed within 0.05 eV on a centre and 1 point on a share nine times in ten, but another choice of orbitals often changes a share by 10 to 60% of itself, and typically moves a centre by 0.1 eV, or by 0.3 for an early metal's d and 0.7 for a metal's p."}, "notes": ["Our DFT code projects the states on free atoms' orbitals, made orthogonal by Löwdin's method, and our own script averages over energy, so counts and shares are approximate.", "A shell's centre is the mean energy of the middle 80% of its filled states, over all its element's atoms, and its marks are the means around their 10% and 90% points. Its count includes its share of the bonds, so a formally empty shell has one too.", "Energies are from the valence-band top, and states are counted down to −17 eV. A shell may have gaps between its marks, so its centre is a mean and needn't be a level. Weight in a distant band can pull a mark far out, and the centre too.", "The shares of the highest filled and the lowest empty state are means over any states that are degenerate with them. Those within 0.3 eV can differ, since a flatter band nearby can outweigh that state.", "The rest of the states lies in shells that aren't named, such as most elements' outer s, or in no orbital, as between the atoms.", "These states are calculated without spin–orbit coupling, which would split In 5p, Pb 6p and Sn 5p.", "The remaining notes are on the crystal's structure and ground state.", "Without spin–orbit coupling, the gap in r²SCAN+rVV10 of a halide of Tl or Pb is typically about 10% too narrow.", "With spin–orbit coupling a gap in r²SCAN+rVV10 is usually too narrow, so it needn't be nearer the real one than the gap without."], "caution": "The crystal's structure or ground state is in some doubt; see the notes after the results.", "structure": {"cell": {"a": 8.084, "c": 15.442}, "sites": [["Pb", "3a", 0, 0, 0], ["In", "3a", 0, 0, 0.259], ["In", "3a", 0, 0, 0.7598], ["Sn", "3a", 0, 0, 0.5031], ["Cl", "9b", 0.0643, 0.4225, 0.7856], ["Cl", "9b", 0.068, 0.6355, 0.2821]], "relaxed_in": "r²SCAN+rVV10", "starting_structure": "a calculated one from the Alexandria database"}, "values": {"filled_shells": {"Pb 6s": {"electrons_per_atom": 1.9, "centre_eV": -6.77, "lower_mark_eV": -8.4, "upper_mark_eV": -1.5}, "Pb 6p": {"electrons_per_atom": 1.3, "centre_eV": null, "lower_mark_eV": null, "upper_mark_eV": -1.8}, "In 5s": {"electrons_per_atom": 1.9, "centre_eV": -1.93, "lower_mark_eV": -4.5, "upper_mark_eV": -0.1}, "In 5p": {"electrons_per_atom": 0.8, "centre_eV": null, "lower_mark_eV": null, "upper_mark_eV": -1.0}, "Sn 5s": {"electrons_per_atom": 1.9, "centre_eV": -4.69, "lower_mark_eV": -7.8, "upper_mark_eV": -0.4}, "Sn 5p": {"electrons_per_atom": 1.4, "centre_eV": null, "lower_mark_eV": null, "upper_mark_eV": -1.6}, "Cl 3p": {"electrons_per_atom": 5.4, "centre_eV": -2.62, "lower_mark_eV": -4.4, "upper_mark_eV": -1.1}}, "shares_within_0.3_eV_of_the_valence_band_top_percent": {"In 5s": 45, "Cl 3p": 41, "Sn 5s": 7, "In 5p": 3, "Pb 6p": 1, "Pb 6s": 1, "Sn 5p": 1, "the rest": 1}, "shares_within_0.3_eV_of_the_conduction_band_bottom_percent": {"Pb 6p": 29, "In 5p": 26, "Sn 5p": 19, "Cl 3p": 10, "In 5s": 4, "Pb 6s": 1, "Sn 5s": 1, "the rest": 11}, "shares_of_the_highest_filled_state_percent": {"In 5s": 49, "Cl 3p": 41, "In 5p": 5, "Sn 5s": 2, "Sn 5p": 1, "the rest": 1}, "shares_of_the_lowest_empty_state_percent": {"In 5p": 31, "Pb 6p": 27, "Sn 5p": 17, "Cl 3p": 8, "In 5s": 4, "Pb 6s": 1, "Sn 5s": 1, "the rest": 12}}, "ground_state": {"method": "r²SCAN+rVV10", "program": "our DFT code", "energy_above_hull_meV_per_atom": 63, "magnetic_order": "none"}, "notes_on_the_results": {"notes": ["Part of Pb 6p lies far down, among the s bands, which pull its lower mark down to −14.9 eV, and can pull its centre too, which comes out at −4.81 eV, so neither is given as a value.", "Part of In 5p lies far down, among the s bands, which pull its lower mark down to −15.1 eV, and can pull its centre too, which comes out at −5.02 eV, so neither is given as a value.", "Part of Sn 5p lies far down, among the s bands, which pull its lower mark down to −15.0 eV, and can pull its centre too, which comes out at −4.84 eV, so neither is given as a value.", "The remaining notes are on the crystal's structure and ground state.", "The crystal's relaxation moved far from the starting structure."]}, "run_times": {"this_property": ["Our DFT code, r²SCAN+rVV10 single point with density of states (10 atoms, 4×4×4 k-mesh, 9×9×9 k-mesh for the density of states): 43 s on 16 vCPUs (Intel Xeon)."]}}